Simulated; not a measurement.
{"formula": "C8H6ClNO", "space_group": "P2_1/c", "property": "relaxed structure and formation energy", "method": {"name": "r²SCAN+rVV10", "program": "dft", "known_error": "On molecular and organic crystals with hydrogen in our tests, none with a Hubbard U, it put 14 formation energies 0.1 eV per atom below their measured enthalpies, and made volumes 5% too small, on average. Its competing phases and elements may have used any of our builds. Put on one zero, their energies agreed within 0.13 meV per atom in nine of ten, but about one magnetic run in fifty ended in another state."}, "notes": ["The hull is built from a list of measured and predicted phases of these elements, in the same method. Most of those were relaxed by a learned potential and then loosely by DFT, which in a few left the potential's cell as it was.", "The formation energy leaves out zero-point energy, which matters with so much hydrogen, and in our tests those of compounds rich in N–H bonds lay 0.06 to 0.19 eV per atom below their measured enthalpies.", "The cohesive energy is relative to free atoms, and not to free molecules.", "An organic compound can lie far above the hull and still keep, since its bonds change only over high barriers.", "The groups are judged by their atoms' distances, and leave out bonds to metals.", "A label such as C1 counts that element's sites, in the structure's order.", "The formation energy is relative to graphite, H₂ molecules, O₂ molecules, N₂ molecules and Cl₂ molecules.", "Our list of phases has no other structure of this formula, so none was compared.", "In a crystal of molecules, the gap in r²SCAN+rVV10 was typically 35 to 45% narrower than by G₀W₀ in our tests."], "caution": "Some of these results are doubtful; see the notes after them.", "values": {"formation_energy_eV_per_atom": -0.184, "energy_above_hull_meV_per_atom": 254, "cohesive_energy_eV_per_atom": 5.16, "band_gap_eV": 3.42, "gap_is_direct": true, "least_direct_gap_eV": 3.42, "density_g_per_cm3": 1.58, "volume_Å3_per_atom": 10.38, "magnetic_order": "none", "covalent_groups_of_non_metals_per_formula_unit": {"C8H6ClNO": 1}, "dimensions_of_bonding": 0, "is_polar": false, "nearest_neighbours_Å": {"H–N": 1.03, "C–H": 1.08, "C–O": 1.23, "C–C": 1.38, "C–Cl": 1.75}, "neighbours": {"C1": "2 C at 1.38 and 1.40 Å and 1 N at 1.39 Å", "C2, C6 and C8": "1 H at 1.08 to 1.09 Å and 2 C at 1.38 to 1.40 Å (C–C–C 116 to 120°)", "C3": "3 C (1 at 1.38, 1 at 1.40 and 1 at 1.50 Å)", "C4": "2 H at 1.09 Å (107° apart) and 2 C at 1.50 and 1.52 Å (C–C–C 103°)", "C5": "2 C at 1.39 Å (123° apart) and 1 Cl at 1.75 Å", "C7": "1 O at 1.23 Å, 1 N at 1.36 Å and 1 C at 1.52 Å", "H1, H2, H3, H5 and H6": "1 C at 1.08 to 1.09 Å", "H4": "1 N at 1.03 Å, facing 1 O at 1.80 Å (N–H···O 170°)", "O": "1 C at 1.23 Å", "N": "1 H at 1.03 Å and 2 C at 1.36 and 1.39 Å (C–N–C 112°)", "Cl": "1 C at 1.75 Å"}, "lowest_mixture_of_other_formulas": [{"formula": "C", "share_of_atoms": 0.471}, {"formula": "NH4Cl", "space_group": "P-43m", "share_of_atoms": 0.353, "formation_energy_eV_per_atom": -0.706, "structure_is_from": "the Materials Project"}, {"formula": "H2O", "space_group": "R-3", "share_of_atoms": 0.176, "formation_energy_eV_per_atom": -1.067, "structure_is_from": "the Materials Project"}], "energy_above_that_mixture_meV_per_atom": 254}, "structure": {"cell": {"a": 3.97, "b": 12.295, "c": 14.463, "beta": 91.89}, "sites": [["C", "4e", 0.0143, 0.1018, 0.1505], ["C", "4e", 0.0772, 0.5468, 0.2708], ["C", "4e", 0.0784, 0.7099, 0.3674], ["C", "4e", 0.0602, 0.2417, 0.0414], ["C", "4e", 0.2582, 0.6065, 0.2074], ["C", "4e", 0.2637, 0.7344, 0.8036], ["C", "4e", 0.2469, 0.14, 0.0127], ["C", "4e", 0.3525, 0.714, 0.2217], ["H", "4e", -0.0109, 0.5374, 0.7414], ["H", "4e", 0.1331, 0.7388, 0.0118], ["H", "4e", 0.233, 0.189, 0.5449], ["H", "4e", 0.3267, -0.0108, 0.0763], ["H", "4e", 0.3437, 0.6512, 0.8166], ["H", "4e", 0.4964, 0.7565, 0.1707], ["O", "4e", 0.41, 0.1276, 0.9426], ["N", "4e", 0.2035, 0.0628, 0.0784], ["Cl", "4e", 0.3758, 0.542, 0.1059]], "relaxed_in": "r²SCAN+rVV10", "before_relaxation": {"source": "a measured one from the Crystallography Open Database", "space_group": "P2_1/c", "cell": {"a": 4.247, "b": 12.384, "c": 14.037, "beta": 92.9}, "sites": [["C", "4e", 0.0302, 0.1026, 0.1486], ["C", "4e", 0.0605, 0.5485, 0.2711], ["C", "4e", 0.0653, 0.7082, 0.3734], ["C", "4e", 0.072, 0.2394, 0.0337], ["C", "4e", 0.2493, 0.6065, 0.2111], ["C", "4e", 0.2555, 0.7375, 0.8123], ["C", "4e", 0.2619, 0.1399, 0.0092], ["C", "4e", 0.3478, 0.7114, 0.2294], ["H", "4e", 0.0021, 0.5238, 0.7423], ["H", "4e", 0.096, 0.7458, 0.016], ["H", "4e", 0.209, 0.1962, 0.5416], ["H", "4e", 0.315, 0.0051, 0.078], ["H", "4e", 0.3231, 0.6659, 0.8266], ["H", "4e", 0.4761, 0.7481, 0.1863], ["O", "4e", 0.4224, 0.1283, 0.9393], ["N", "4e", 0.2239, 0.0647, 0.078], ["Cl", "4e", 0.3675, 0.5425, 0.1074]]}}, "measured": ["Measured at 100 K: a = 4.247 Å, b = 12.384 Å, c = 14.037 Å and β = 92.90° (Acta Crystallographica C, 2011; COD 2018237). The relaxed volume is 4.3% smaller. In the measured cell, the relaxed fractional coordinates put every atom but H within 0.14 Å of its measured place, and every H within 0.27 Å. A measured place of H is often rough, above all where it was found with X-rays, which hardly see H and put it too near the atom that it is bonded to."], "notes_on_the_results": {"notes": ["DFT reaches this structure both by itself and after a learned potential has taken the relaxation's first steps. No distortion of lower symmetry was looked for, except any that an order of spins or orbitals brings, so the crystal may be unstable against one.", "Its cell's a ends 7% shorter than in the measured structure from which it began. The calculation leaves out thermal and zero-point expansion.", "The strongest bonds, judged by their lengths, form separate C₈H₆ONCl groups, and the shortest contact between those is H–O at 1.80 Å. Between atoms other than H it is O–N at 2.82 Å.", "No moments survive from a start with parallel spins.", "The band gap is direct, at the zone-boundary point k = (0.5, 0, 0). Here k is in the reciprocal axes of the conventional cell."]}, "run_times": {"relaxation_and_ground_state": ["The learned potential PET-MAD, first guess at the structure, which DFT may not use (68 atoms): 43 s on 4 vCPUs (AMD EPYC).", "r²SCAN+rVV10 single point, 2 runs (68 atoms, 12 k-points, spin-polarised): 13 to 19 s each on 16 vCPUs (AMD EPYC).", "r²SCAN+rVV10 relaxation, 5 runs (68 atoms): from 10 s (8 k-points, 2 steps) to 98 s (12 k-points, 22 steps) on 16 vCPUs, summing to 3.6 min.", "r²SCAN+rVV10 single point with band energies, 3 runs (68 atoms, 12 k-points): from 14 s (bands at 17 k-points) to 47 s (bands at 70 k-points) on 16 vCPUs, summing to 88 s.", "Together these used 92 vCPU-minutes."]}}